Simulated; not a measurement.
{"material": "amorphous SiO₂/largely crystalline HfO₂ with an oxide layer of 50% Al and 50% Ta", "family": "dipole layers between amorphous silica and largely crystalline hafnia", "design": {"dopant": "Ta", "codopant": "Al", "share": 50}, "added_cations_1e14_per_cm2": {"Al": 3.63, "Ta": 3.63}, "method": "Learned potentials made this structure. NEP89 quenched the two films, and PET-MAD relaxed them, and then, with every mass set to 25 u, melted the middle of the stack at 5000 K, held it at 3200 K for 4.5 ps, cooled it to 1400 K in 9 ps and then to 100 K, and relaxed it. r²SCAN at 500 eV (PAW, Γ point, dipole correction) then relaxed it for up to 12 steps, towards 0.12 eV/Å. Atoms tagged 0 stayed where the potentials put them, and those tagged 2 moved as one body. The undoped stacks' and crystalline oxides' values were calculated beforehand in the DFT code, with the same PAW files. A threshold shift is the vacuum step of a blank, which is the same stack with a layer of HfO₂, less this stack's.", "check_against_measurements": "This method missed its check: for six elements, differences between mean shifts were 0.32 V off, where 0.25 was allowed and predicting no change gives 0.44. That supports a large change's direction, and not its size. The other quantities are unchecked. Measured with Al alone, in other stacks: +40 mV for each 10¹⁴/cm² (Suarez-Segovia et al., IEEE Electron Device Letters), and +0.12 V for 0.56 nm of its oxide (Zheng et al., IEEE Transactions on Electron Devices, 2022).", "limits": "There is no silicon channel, gate metal or fixed charge, and the layer was put at the interface by hand. The potentials have no explicit long-range electrostatics. PET-MAD's energies favour large dipoles more than r²SCAN's do, so it probably exaggerates differences between layers. The slab's free faces can set its gap. The melt's height is fixed by an assumed volume for each oxide, which the added thickness mostly repeats.", "note": "This is one small glass. Its step scatters from glass to glass by 0.6 to 1.2 V, depending on the layer, so only the mean of many is a prediction. A state's shares are as the DFT code divides it among the atoms, and another division would give other shares.", "zero_of_the_shifts": "The blank only adds HfO₂ to HfO₂, which should shift nothing, yet its vacuum step lies 0.26 ± 0.05 V from that of the stack with no layer, for an unknown cause. So the zero of these shifts is unsure by about that much, and those from the blank were mostly more negative than the measured ones.", "threshold_shift_of_all_cells_V": {"mean": 0.101, "standard_error": 0.066, "cells": 125, "mean_from_the_stack_with_no_layer": 0.368}, "r2SCAN": {"vacuum_step_hafnia_less_silica_eV": -0.971, "slab_gap_eV": 4.245, "highest_filled_state_shares": {"O": 0.95, "Si": 0.0, "Hf": 0.05, "Ta": 0.0, "Al": 0.0}, "lowest_empty_state_shares": {"O": 0.43, "Si": 0.0, "Hf": 0.33, "Ta": 0.23, "Al": 0.0}, "threshold_shift_V": 0.237, "largest_force_left_eV_per_angstrom": 0.118, "dopants": {"Al": {"effective_coordination_number": 4.26, "oxygen_bond_angstrom": 1.792, "share_of_its_oxygens_on_Si": 0.33, "share_of_its_oxygens_on_Hf": 0.58}, "Ta": {"effective_coordination_number": 4.98, "oxygen_bond_angstrom": 1.926, "share_of_its_oxygens_on_Si": 0.26, "share_of_its_oxygens_on_Hf": 0.63}}, "Si_O_Si_bridges": 43, "oxygens_on_one_Si": 10, "O_O_bonds": 0}, "structure_from_the_learned_potentials": {"cell_angstrom": [10.5, 10.5, 29.0], "elements": "O O Si O O O O O O O Si O O O Si Si O O Si Si O O Si Si O O Si O Si Si O Si Si Si Si Si O Si Si O Si O Si O O O O O Si O O O O O O Si O O O O O O O Si O O Si O O O O O O Hf Hf Hf O O O Hf O O O O O Hf O O O Hf Hf Hf O O O Hf O O O O O Hf O O O O O O O Hf O O O O Hf O Hf O O Hf Hf O O O Hf O O O O O Hf O Hf Hf Hf Hf O Hf O O O Hf O Hf Ta Ta Ta O Al O O O O Al Ta O O O O O O Al O O O Al O O", "tags": "101000101101001011110110100000111000111111111010111100001000001000010111221122212111221111121222212112122121221211111212211122222221111211122221111111111111111111111111", "positions_angstrom": [[8.74, 8.969, 9.958], [10.096, 2.97, 6.008], [3.845, 10.155, 12.414], [10.276, 7.886, 8.131], [8.275, 9.634, 7.488], [0.673, 5.413, 7.249], [7.608, 5.144, 10.963], [6.567, 9.819, 5.343], [1.073, 6.374, 9.72], [0.637, 9.999, 9.519], [7.968, 6.648, 6.357], [3.93, 10.424, 17.622], [10.433, 0.871, 7.552], [6.603, 4.826, 8.349], [6.688, 5.889, 12.092], [10.237, 1.318, 5.998], [5.136, 2.693, 17.926], [9.543, 2.059, 13.664], [10.139, 1.779, 12.18], [2.181, 5.656, 10.645], [8.426, 7.992, 5.501], [3.527, 2.518, 11.098], [4.934, 4.375, 14.056], [3.906, 7.888, 7.907], [3.327, 6.688, 11.112], [9.047, 0.356, 5.373], [1.273, 0.52, 8.383], [5.052, 3.951, 6.527], [8.095, 9.594, 5.875], [8.754, 8.41, 8.439], [5.228, 4.235, 10.332], [4.542, 7.711, 10.868], [3.96, 3.411, 9.847], [2.573, 0.771, 5.843], [4.541, 2.48, 6.978], [5.128, 10.182, 6.008], [4.798, 0.812, 12.952], [2.304, 1.505, 10.951], [9.666, 10.29, 10.189], [7.441, 6.507, 13.385], [6.746, 4.329, 9.849], [5.925, 6.933, 11.124], [1.081, 5.798, 13.467], [2.76, 4.49, 9.667], [1.572, 5.142, 12.066], [2.347, 10.496, 7.279], [9.694, 2.882, 11.066], [4.578, 6.407, 7.758], [9.007, 2.652, 9.597], [1.261, 1.84, 12.155], [5.738, 4.727, 12.726], [7.429, 2.894, 9.722], [7.896, 7.128, 7.926], [5.435, 1.147, 6.69], [3.135, 2.264, 6.182], [9.962, 4.317, 6.97], [9.003, 1.05, 9.435], [4.354, 2.448, 8.584], [2.32, 7.533, 7.668], [6.473, 6.124, 6.0], [8.878, 5.3, 6.247], [1.109, 0.936, 5.163], [4.299, 8.373, 9.404], [0.96, 6.769, 8.143], [9.624, 3.639, 8.417], [4.681, 8.892, 6.893], [5.628, 5.337, 7.15], [1.766, 1.699, 9.4], [3.78, 10.468, 5.084], [9.744, 0.247, 11.744], [1.752, 7.229, 13.822], [4.661, 8.854, 11.98], [5.772, 5.688, 21.906], [7.027, 2.186, 23.487], [3.271, 3.974, 18.562], [8.837, 0.576, 18.191], [8.495, 5.69, 22.092], [5.773, 2.187, 21.905], [5.735, 0.437, 23.862], [0.318, 9.221, 19.73], [5.733, 7.443, 23.861], [6.903, 8.329, 16.426], [1.695, 5.539, 18.1], [10.18, 7.36, 20.21], [0.48, 3.939, 23.853], [9.611, 7.438, 22.38], [0.909, 2.295, 15.766], [6.9, 4.18, 19.693], [9.862, 0.514, 20.272], [2.198, 0.716, 16.982], [0.699, 2.204, 19.677], [7.029, 9.185, 23.487], [4.724, 5.531, 18.036], [3.247, 2.189, 22.101], [5.775, 9.183, 21.903], [9.61, 3.938, 22.379], [0.481, 0.438, 23.854], [9.234, 4.24, 15.358], [8.497, 9.187, 22.093], [9.964, 2.502, 18.054], [4.604, 8.669, 15.353], [4.359, 7.441, 22.391], [7.141, 6.943, 19.072], [8.176, 7.436, 23.91], [2.922, 3.938, 23.913], [4.443, 7.377, 20.338], [5.734, 3.941, 23.862], [7.736, 1.888, 19.351], [8.174, 3.938, 23.905], [1.772, 9.187, 23.487], [1.765, 3.964, 20.008], [0.48, 7.438, 23.854], [4.644, 0.525, 20.229], [5.739, 3.183, 14.895], [8.421, 3.808, 18.518], [2.412, 2.114, 18.518], [5.825, 2.219, 19.786], [0.523, 5.682, 21.897], [3.013, 6.987, 16.245], [1.773, 5.686, 23.486], [7.028, 5.688, 23.486], [9.508, 7.165, 15.852], [2.178, 8.843, 19.367], [9.398, 5.584, 18.25], [9.61, 0.439, 22.381], [3.245, 9.191, 22.101], [2.921, 0.439, 23.916], [3.245, 5.69, 22.1], [0.52, 2.186, 21.899], [8.176, 0.437, 23.908], [4.361, 0.439, 22.392], [0.664, 0.33, 18.323], [5.28, 6.782, 16.47], [8.372, 7.362, 17.601], [4.066, 9.184, 19.494], [4.361, 3.941, 22.39], [7.791, 2.775, 16.795], [5.724, 5.856, 19.781], [4.497, 3.889, 20.235], [0.522, 9.184, 21.899], [8.493, 2.188, 22.093], [1.774, 2.188, 23.485], [2.919, 7.438, 23.914], [0.415, 5.529, 19.683], [2.691, 8.451, 14.962], [5.636, 9.773, 16.767], [8.624, 5.941, 14.817], [3.008, 4.013, 16.528], [6.11, 2.458, 16.484], [9.758, 3.862, 20.194], [3.188, 1.566, 15.388], [6.85, 0.019, 17.962], [2.818, 9.734, 13.585], [2.383, 3.181, 15.088], [9.549, 2.339, 15.546], [4.966, 8.275, 17.965], [9.228, 9.046, 18.353], [9.993, 5.914, 13.438], [1.654, 9.49, 16.055], [3.619, 3.439, 13.794], [1.499, 4.865, 14.79], [2.123, 5.533, 16.39], [9.126, 0.639, 16.191], [5.742, 0.886, 15.656], [7.212, 5.87, 16.294], [4.639, 1.707, 14.391], [2.917, 0.037, 11.133], [4.753, 5.705, 14.89]]}, "structure_after_r2SCAN": {"cell_angstrom": [10.5, 10.5, 29.0], "elements": "O O Si O O O O O O O Si O O O Si Si O O Si Si O O Si Si O O Si O Si Si O Si Si Si Si Si O Si Si O Si O Si O O O O O Si O O O O O O Si O O O O O O O Si O O Si O O O O O O Hf Hf Hf O O O Hf O O O O O Hf O O O Hf Hf Hf O O O Hf O O O O O Hf O O O O O O O Hf O O O O Hf O Hf O O Hf Hf O O O Hf O O O O O Hf O Hf Hf Hf Hf O Hf O O O Hf O Hf Ta Ta Ta O Al O O O O Al Ta O O O O O O Al O O O Al O O", "tags": "101000101101001011110110100000111000111111111010111100001000001000010111221122212111221111121222212112122121221211111212211122222221111211122221111111111111111111111111", "positions_angstrom": [[8.738, 8.97, 9.956], [10.096, 2.97, 6.008], [3.839, 10.169, 12.4], [10.276, 7.886, 8.131], [8.275, 9.634, 7.488], [0.673, 5.413, 7.249], [7.598, 5.149, 10.963], [6.567, 9.819, 5.343], [1.065, 6.374, 9.718], [0.639, 9.991, 9.51], [7.968, 6.648, 6.357], [3.9, 10.46, 17.604], [10.433, 0.871, 7.552], [6.603, 4.826, 8.349], [6.673, 5.899, 12.082], [10.237, 1.318, 5.998], [5.098, 2.715, 17.919], [9.534, 2.08, 13.657], [10.138, 1.781, 12.18], [2.174, 5.661, 10.641], [8.426, 7.992, 5.501], [3.517, 2.532, 11.094], [4.907, 4.397, 14.052], [3.906, 7.888, 7.907], [3.315, 6.697, 11.109], [9.047, 0.356, 5.373], [1.273, 0.52, 8.383], [5.052, 3.951, 6.527], [8.095, 9.594, 5.875], [8.754, 8.41, 8.439], [5.232, 4.229, 10.331], [4.531, 7.719, 10.862], [3.96, 3.417, 9.843], [2.573, 0.771, 5.843], [4.541, 2.48, 6.978], [5.128, 10.182, 6.008], [4.784, 0.831, 12.939], [2.298, 1.517, 10.946], [9.671, 10.287, 10.191], [7.415, 6.538, 13.368], [6.748, 4.325, 9.848], [5.91, 6.935, 11.108], [1.055, 5.812, 13.45], [2.765, 4.503, 9.66], [1.556, 5.147, 12.056], [2.347, 10.496, 7.279], [9.692, 2.882, 11.065], [4.578, 6.407, 7.758], [9.01, 2.65, 9.596], [1.261, 1.847, 12.157], [5.732, 4.737, 12.73], [7.431, 2.891, 9.718], [7.896, 7.128, 7.926], [5.435, 1.147, 6.69], [3.135, 2.264, 6.182], [9.962, 4.317, 6.97], [9.013, 1.049, 9.435], [4.354, 2.448, 8.584], [2.32, 7.533, 7.668], [6.473, 6.124, 6.0], [8.878, 5.3, 6.247], [1.109, 0.936, 5.163], [4.296, 8.382, 9.398], [0.96, 6.769, 8.143], [9.624, 3.639, 8.417], [4.681, 8.892, 6.893], [5.628, 5.337, 7.15], [1.75, 1.706, 9.399], [3.78, 10.468, 5.084], [9.752, 0.25, 11.743], [1.734, 7.242, 13.786], [4.654, 8.865, 11.969], [5.77, 5.747, 21.89], [7.025, 2.245, 23.471], [3.237, 3.991, 18.546], [8.791, 0.616, 18.154], [8.493, 5.749, 22.076], [5.771, 2.246, 21.889], [5.733, 0.496, 23.846], [0.288, 9.283, 19.715], [5.731, 7.502, 23.846], [6.867, 8.347, 16.418], [1.662, 5.574, 18.077], [10.176, 7.415, 20.192], [0.478, 3.998, 23.838], [9.609, 7.498, 22.364], [0.88, 2.315, 15.753], [6.874, 4.226, 19.665], [9.846, 0.574, 20.257], [2.161, 0.735, 16.965], [0.647, 2.252, 19.641], [7.027, 9.244, 23.471], [4.68, 5.563, 18.023], [3.245, 2.248, 22.085], [5.774, 9.242, 21.888], [9.608, 3.997, 22.363], [0.479, 0.497, 23.838], [9.204, 4.268, 15.356], [8.495, 9.246, 22.077], [9.924, 2.559, 18.0], [4.577, 8.684, 15.323], [4.357, 7.5, 22.376], [7.085, 6.968, 19.017], [8.175, 7.496, 23.894], [2.92, 3.998, 23.898], [4.421, 7.43, 20.319], [5.732, 4.0, 23.846], [7.722, 1.942, 19.328], [8.172, 3.998, 23.89], [1.77, 9.246, 23.471], [1.733, 3.999, 19.986], [0.478, 7.497, 23.838], [4.634, 0.581, 20.214], [5.704, 3.213, 14.897], [8.385, 3.87, 18.482], [2.357, 2.138, 18.492], [5.818, 2.271, 19.774], [0.521, 5.742, 21.882], [2.976, 7.013, 16.228], [1.771, 5.745, 23.47], [7.027, 5.748, 23.471], [9.476, 7.198, 15.835], [2.164, 8.975, 19.377], [9.375, 5.641, 18.234], [9.608, 0.498, 22.365], [3.243, 9.25, 22.085], [2.919, 0.498, 23.9], [3.244, 5.749, 22.084], [0.518, 2.245, 21.883], [8.174, 0.496, 23.893], [4.359, 0.498, 22.377], [0.589, 0.371, 18.273], [5.253, 6.801, 16.463], [8.349, 7.41, 17.582], [4.061, 9.242, 19.48], [4.36, 4.0, 22.374], [7.747, 2.799, 16.778], [5.681, 5.893, 19.763], [4.471, 3.936, 20.218], [0.52, 9.243, 21.883], [8.491, 2.247, 22.077], [1.772, 2.247, 23.47], [2.917, 7.498, 23.899], [0.393, 5.576, 19.659], [2.657, 8.47, 14.944], [5.6, 9.796, 16.736], [8.595, 5.968, 14.803], [2.972, 4.03, 16.511], [6.069, 2.471, 16.477], [9.73, 3.912, 20.158], [3.155, 1.582, 15.373], [6.801, 0.049, 17.942], [2.803, 9.752, 13.563], [2.35, 3.196, 15.072], [9.521, 2.367, 15.544], [4.919, 8.308, 17.936], [9.179, 9.09, 18.358], [9.966, 5.935, 13.423], [1.62, 9.518, 16.027], [3.598, 3.45, 13.78], [1.474, 4.879, 14.769], [2.095, 5.552, 16.372], [9.06, 0.67, 16.156], [5.697, 0.914, 15.634], [7.181, 5.886, 16.281], [4.603, 1.738, 14.371], [2.917, 0.05, 11.115], [4.705, 5.733, 14.871]]}, "run_times": ["melt and quench of 2 cells with the learned potential PET-MAD, 64 runs (168 atoms): 2,241 to 5,120 s each on 4 vCPUs (AMD EPYC, Intel Xeon).", "r²SCAN relaxation, 128 runs (168 atoms): 85 to 1,260 s each on 16 vCPUs (AMD EPYC, Intel Xeon).", "HSE06 single point, 3 runs (168 atoms): 426 to 1,190 s each on 16 vCPUs (AMD EPYC, Intel Xeon)."]}